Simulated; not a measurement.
{"formula": "Ca2RuGa3", "space_group": "P6_3/mmc", "property": "orbital make-up of the electronic states", "method": {"name": "r²SCAN, with Löwdin's projections of the states", "program": "our DFT code", "known_error": "In our tests on 61 crystals, our DFT code and VASP agreed within 0.05 eV on a centre and 1 point on a share nine times in ten, but another choice of orbitals often changes a share by 10 to 60% of itself, and typically moves a centre by 0.1 eV, or by 0.3 for an early metal's d and 0.7 for a metal's p."}, "notes": ["Our DFT code projects the states on free atoms' orbitals, made orthogonal by Löwdin's method, and our own script averages over energy, so counts and shares are approximate.", "A shell's centre is the mean energy of the middle 80% of its filled states, over all its element's atoms, and its marks are the means around their 10% and 90% points. Its count includes its share of the bonds, so a formally empty shell has one too.", "Energies are from the Fermi level, and states are counted down to −12 eV, or −17 for Ga 4s and Ga 4p. A shell may have gaps between its marks, so its centre is a mean and needn't be a level. Weight in a distant band can pull a mark far out, and the centre too.", "Densities of states are of both spins, and are converged to about 5%, except beside narrow peaks and in dips. Those at the Fermi level are averaged over about 0.1 eV, so beside a steep edge they take in its tail.", "The rest of the states lies in shells that aren't named, such as most elements' outer s, or in no orbital, as between the atoms. Most metals' empty p shells aren't projected on, so their neighbours' counts and shares take in part of that weight.", "The empty d shell of Ca is projected on for the shares, and not for the counts.", "The d shell of Ca is wide enough to take in part of the neighbours' states, so its weight at the Fermi level can be too high."], "structure": {"cell": {"a": 5.535, "c": 8.666}, "sites": [["Ca", "4f", "1/3", "2/3", 0.0502], ["Ru", "2a", 0, 0, 0], ["Ga", "6h", 0.8407, 0.6814, 0.25]], "relaxed_in": "r²SCAN", "starting_structure": "a calculated one from the Open Quantum Materials Database"}, "values": {"filled_shells": {"Ru 4d": {"electrons_per_atom": 7.6, "centre_eV": -1.72, "lower_mark_eV": -3.5, "upper_mark_eV": -0.7}, "Ga 4s": {"electrons_per_atom": 1.2, "centre_eV": -6.28, "lower_mark_eV": -9.1, "upper_mark_eV": -2.3}, "Ga 4p": {"electrons_per_atom": 2.5, "centre_eV": -2.68, "lower_mark_eV": -7.0, "upper_mark_eV": -0.4}}, "states_at_the_fermi_level_per_eV_per_atom": 0.54, "mean_states_per_eV_per_atom_in_ranges_from_the_fermi_level": {"−1.5 to 0 eV": 0.69, "−0.3 to 0 eV": 0.48, "0 to 0.3 eV": 0.54, "0 to 1.5 eV": 0.34}, "shares_at_the_fermi_level_percent": {"Ga 4p": 41, "Ru 4d": 30, "Ca 3d": 21, "Ga 4s": 3, "the rest": 5}, "states_at_the_fermi_level_per_eV_per_atom_of_its_element": {"Ca 3d": 0.34, "Ru 4d": 0.97, "Ga 4s": 0.029, "Ga 4p": 0.44}}, "ground_state": {"method": "r²SCAN", "program": "our DFT code", "energy_above_hull_meV_per_atom": 0, "magnetic_order": "none"}, "notes_on_the_results": {"notes": ["Within 1.5 eV of the Fermi level the density of states, per eV and atom and averaged over about 0.1 eV, is highest (1.21) at −1.25 eV. It stays above half of that from −2.63 to −0.98 eV, which reaches beyond those 1.5 eV. Within 1.5 eV of the Fermi level it is lowest (0.18) at +1.20 eV."]}, "run_times": {"this_property": ["Our DFT code, r²SCAN single point with density of states, 2 runs (12 atoms, 256 k-points, 1,568-point k-mesh for the density of states): 15 to 18 s each on 16 vCPUs (AMD EPYC).", "Of these, the runs added for the analysis of the shells (methods run: r²SCAN) used 4.0 vCPU-minutes.", "Of these, the runs added for the analysis of the Fermi level (methods run: r²SCAN) used 4.8 vCPU-minutes.", "A calculation may also rest on runs that weren't added for it."]}}